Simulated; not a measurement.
{"formula": "LiBH4", "space_group": "Pnma", "property": "relaxed structure and ground state", "method": {"name": "BEEF-vdW", "program": "VASP 6.6.1", "in_general": "The crystal is relaxed with density functional theory in VASP, a plane-wave PAW code, using BEEF-vdW, a nonlocal van der Waals functional that was trained on molecules, solids and surfaces, with spin. DFT starts from a learned potential's guess (PET-MAD or PET-OMat) where that lies near the starting structure, and from the starting structure too where the guess goes far. A few collinear magnetic orders are tried wherever a moment survives, and the relaxation keeps the starting symmetry unless such an order lowers it. All this is at 0 K, for perfectly ordered crystals, without zero-point energy, spin–orbit coupling or a Hubbard U. VASP gives the energies, forces and stresses, and our own optimiser moves the atoms and the cell, with the stress corrected for the finite cutoff."}, "structure": {"cell": {"a": 7.154, "b": 4.469, "c": 6.673}, "sites": [["Li", "4c", 0.1589, 0.25, 0.1116], ["B", "4c", 0.3092, 0.25, 0.431], ["H", "4c", 0.4006, 0.25, 0.2756], ["H", "4c", 0.4136, 0.25, 0.5752], ["H", "8d", 0.2087, 0.0299, 0.433]], "relaxed_in": "BEEF-vdW", "starting_structure": "a calculated one from the Materials Project", "before_relaxation": {"space_group": "Pnma", "cell": {"a": 6.951, "b": 4.338, "c": 6.62}, "sites": [["Li", "4c", 0.1598, 0.25, 0.1091], ["B", "4c", 0.3035, 0.25, 0.4283], ["H", "4c", 0.3998, 0.25, 0.2741], ["H", "4c", 0.4082, 0.25, 0.5756], ["H", "8d", 0.199, 0.0253, 0.4274]]}}, "values": {"volume_Å3_per_atom": 8.89, "density_g_per_cm3": 0.68, "formation_energy_eV_per_atom": -0.327, "band_gap_eV": 7.3, "least_direct_gap_eV": 7.3, "magnetic_order": "none"}, "notes_on_the_results": {"notes": ["Relaxed LiBH₄: space group Pnma, 24 atoms in the primitive cell, 8.89 Å³ per atom, 0.68 g/cm³", "Neighbours: Li has 9 H at 1.97 to 2.39 Å. B has 4 H (3 at 1.22 and 1 at 1.23 Å). H1 has 1 B at 1.23 Å and 2 Li at 2.00 and 2.05 Å. H2 has 1 B at 1.22 Å and 3 Li (1 at 2.15 and 2 at 2.31 Å). H3 has 1 B at 1.22 Å and 2 Li at 1.97 and 2.39 Å. The shortest Li–B distance is 2.39 Å and Li–Li 3.52 Å.", "Formation energy: −0.327 eV per atom, from bcc Li (space group Im-3m), α-rhombohedral B (space group R-3m) and H₂ molecules.", "Magnetism: no moments survive from a start with parallel spins.", "Band gap (BEEF-vdW): 7.30 eV, direct, at Γ."]}, "run_times": {"this_calculation": ["VASP, BEEF-vdW single point, 2 runs (24 atoms): 35 s (24 k-points, spin-polarised, light settings) and 38 s (90 k-points) on 32 vCPUs (AMD EPYC).", "The learned potential PET-OMat, finite-difference Hessian to precondition DFT's relaxation (24 atoms): 11 s on 4 vCPUs (Intel Xeon).", "VASP, BEEF-vdW relaxation (24 atoms, 24 k-points, 4 steps): 72 s on 32 vCPUs (AMD EPYC).", "VASP, BEEF-vdW single point with band energies (24 atoms, 48 k-points, bands at 88 k-points): 42 s on 32 vCPUs (Intel Xeon).", "Together these used 1.7 vCPU-hours."]}}